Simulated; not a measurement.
{"formula": "AuGeP", "space_group": "C2", "property": "large polarons", "method": {"name": "r²SCAN, by Fröhlich's model and Feynman's solution of it, from the band masses, the Born charges and the vibrations at Γ", "program": "dft", "known_error": "In our tests on six simple semiconductors and halides, the electrons' coupling lay within 20% of the value that follows from measurements in five (listed by Devreese, arXiv:cond-mat/0004497) and was half of it in CuCl (whose measured phonon we took from memory), and holes, edges of d or f bands and compounds of Pb, Bi or Po weren't tested."}, "notes": ["Spin–orbit coupling is left out. Where an edge is made of the levels of Au, other than s levels, it can change that carrier's mass severalfold, and the other values change with the mass.", "Masses are in electron masses, at the polar phonons' energy from each band edge, and α is the Fröhlich coupling. The model leaves out short-range forces, which can trap a carrier whatever its α.", "Here k is in the reciprocal vectors of the cell that is given."], "caution": "Some of these results are doubtful; see the notes after them.", "structure": {"cell": {"a": 7.347, "b": 6.091, "c": 6.162, "beta": 119.51}, "sites": [["Au", "4c", 0.2456, 0, 0.2577], ["Ge", "4c", 0.1901, 0.381, 0.0845], ["P", "4c", 0.1723, 0.1295, 0.579]], "relaxed_in": "r²SCAN", "starting_structure": "a guess, made by putting other elements into another crystal's structure, and relaxing or resizing it with learned potentials"}, "values": {"electron_frohlich_coupling": 0.069, "electron_polaron_binding_meV": 1.2, "electron_polaron_mass_m_e": 0.24, "hole_frohlich_coupling": null, "hole_polaron_binding_meV": null, "hole_polaron_mass_m_e": null, "mean_longitudinal_polar_phonon_meV": 18}, "ground_state": {"method": "r²SCAN", "program": "dft", "energy_above_hull_meV_per_atom": 35, "magnetic_order": "none"}, "notes_on_the_results": {"notes": ["ε∞ is 19.93 and ε₀ is 21.9, and 1/ε∞ − 1/ε₀, as a mean over directions, is 0.00466. The longitudinal polar modes that screen most lie between 10 and 31 meV. One mean stands for them only roughly.", "Electrons, at a point near k = (0.54, 0, −0.68): the conductivity mass is 0.24, and α uses ⟨√m⟩² = 0.27. Summed over the polar modes, α is 0.07, and with a mean phonon of 18 meV the length √(ħ/2mω) is 28.1 Å. The polaron is bound by 1.2 meV, and its mass is 0.24. With the band's anisotropy, the coupling is taken to add to the polaron's mass as α = 0.08 would in a round band. By direction and band, the masses run from about 0.15 to 0.85 or more, so one mass stands for them only roughly.", "Holes, at a point near k = (0.36, 0, −0.41): the conductivity mass is 0.22, and α uses ⟨√m⟩² = 0.27. Summed over the polar modes, α is 0.07, and with a mean phonon of 18 meV the length √(ħ/2mω) is 28.3 Å. The polaron is bound by 1.3 meV, and its mass is 0.22. With the band's anisotropy, the coupling is taken to add to the polaron's mass as α = 0.08 would in a round band. By direction and band, the masses run from about 0.10 to 0.72 or more, so one mass stands for them only roughly. None of these numbers for the holes counts as a value, since in r²SCAN another valley at a point near k = (0.65, 0, −0.31), or a flat stretch of the band, lies within 0.05 eV of their edge, and the model leaves that out.", "With so narrow a calculated gap, ε∞ and a light band's mass can be far off, and the polarons' values with them.", "The remaining notes are on the crystal's structure and ground state.", "The crystal lies 35 meV per atom above another structure of this formula, one from our own calculations in space group Cc.", "In r²SCAN, a gap as narrow as this crystal's is often half the real one, or less."]}, "run_times": {"this_property": ["r²SCAN DFPT Γ-point phonons, permittivity and Born charges with their ground state (6 atoms, 175 k-points, 972-point k-mesh for the density and further k-points of its own for the field's response): 2.9 min on 16 vCPUs (AMD EPYC).", "r²SCAN single point with band energies, 7 runs (6 atoms, 175 k-points): from 12 s (bands at 1 k-point) to 29 s (bands at 197 k-points) on 4 vCPUs (AMD EPYC), summing to 2.0 min.", "Together these used 54 vCPU-minutes."]}}